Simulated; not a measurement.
{"subject": "A step of wet etching: the Si–Si bond of Si(OH)₃–SiH₂SiH₃, attacked in water by H₂O₂, as an oxidant, with 3 further water molecules", "context": "The cluster is a free molecule that stands for one site of silicon, with no lattice to hold it. The etchant is met in peroxide baths. Clusters and etchants are crossed systematically, so this needn't be a workable etch, and one step's rate isn't a film's etch rate.", "cluster_smiles": "O[Si:1](O)(O)[SiH2:2][SiH3]", "etchant_smiles": "[OH:3][OH:4]", "numbered_atoms": "1 is the centre, 2 leaves it, and 3 or an atom like it attacks, and parts from 4. Protons on N, O, S and halogens are free to move, so the names are of the starting forms.", "total_charge": 0, "method": {"search": "A learned potential (OrbMol-v2), with a correction for the solvent that we fitted to DFT, searched at random for the complexes, intermediates and saddles, with protons passing directly or by way of the other molecules. It kept only paths on which the named etchant breaks the named bond, though a water may bind the centre too, and which leave the cluster's other bonds whole. So an attack by another of the molecules, on another bond or on a capping group may be faster. Most of that search ran on a quicker network that we taught to copy the potential, which then refined the lowest. All structures are closed shells, so no path by way of radicals, or of the solid's own electrons and holes, was searched.", "structures_and_vibrations": "B3LYP-D4 in PySCF, in a C-PCM continuum of water with SMD's radii (but at least 2 Å for metals), then converged the lowest candidates, followed each saddle downhill to both its ends by relaxations in short steps, and gave the vibrations, by differences of its forces. Its basis is def2-SVP on H to F, and def2-TZVP on heavier atoms without the main groups' f functions, with diffuse functions on N, chalcogens and halogens. Every structure, vibration and energy here is from DFT or beyond. ", "energies": "Final energies are single points by PySCF, in the def2-TZVPD basis with density fitting, in SMD's continuum of water at 25 °C, with SMD18's radii for Br and I and at least 2 Å for each metal. Elements past Kr have def2's scalar-relativistic core potentials, and there is no other relativity, no spin–orbit coupling and no counterpoise correction. The second continuum is C-PCM, with 1.2 times the van der Waals radii (1.32 Å for H, and at least 2.4 Å for metals) and no surface tensions. The values in a vacuum are on the same structures. There most ions with two or more negative charges don't bind their last electrons, which only the basis holds in. CCSD(T) is a composite estimate of its basis limit in a vacuum, with ωB97M-V's solvation energy added: Hartree–Fock in quadruple zeta, MP2's correlation extrapolated from triple and quadruple zeta (both by PySCF), and Psi4's DLPNO-CCSD(T) less its local MP2 in triple zeta, with its normal cut-offs, but for a tight one on pairs and looser ones on triples. The bases are jun-cc-pV(n+d)Z for H, B to F and Al to Cl, cc-pwCVnZ for the d block, and aug-cc-pwCVnZ less its highest diffuse shell for the heavier p block, with core potentials from Cu on. The d block's outer cores and the heavier p block's d shells are correlated, and other cores are frozen. On 14 small reactions of ours, the local approximation was 0.014 eV (0.6% of their mean size) from canonical CCSD(T) on average, and at most 0.04 eV (3%), and bound every complex a little too weakly.", "charges_and_bond_orders": "Charges, Wiberg's bond orders (both in intrinsic atomic orbitals) and frontier levels are ωB97M-V's in SMD. Atoms are numbered by their lines in that point's own structure, and angles are in degrees.", "free_energies": "A free energy adds to each method's energy the zero-point and thermal terms of a rigid rotor and harmonic oscillator, with Grimme's free-rotor entropy for soft modes, at 1 mol/L. Each state is the lowest arrangement that was found for it, with no symmetry number or entropy of conformers, so values are for one bond. Changes of conformer and of hydrogen bonds, the moves of protons away from an intermediate's centre or within the reactants' and products' complexes, and a metal's uptake of water are all taken to be fast.", "barriers_and_rates": "The barrier is the largest rise in free energy along the path, from the separate reactants, their complex, or any intermediate that is reached before that rise's top. B3LYP-D4, with estimated thermal terms, judges which minima off the path are so reached. But where such a minimum seemed deep enough to raise the barrier, and its way in lay within about 30 kJ/mol of that top, ωB97M-V at 25 °C settles it for all methods. Every method's barrier is along the path that is lowest by ωB97M-V, which needn't be its own lowest. Rates are Eyring's, with no tunnelling or recrossing. The continuum is that of pure water at 25 °C at every temperature, which is a rough stand-in for a hot or concentrated bath, and its own entropy is counted in the energy. Bringing molecules together costs a gas's entropy here, so a barrier from the separate reactants probably grows too fast with temperature, by roughly 15 kJ/mol in 100 K, and these rates give no reliable activation energy."}, "known_errors": "These calculations missed their check against measurements, in every method. On 31 measured rates of molecules in water, ωB97M-V's barriers are 13 kJ/mol (17%) off on average, which is over a hundredfold in rate. It orders 49 of 53 clearly different pairs of molecules' rates rightly, but its differences are about as far off as the measured ones are large. Against 19 etch rates of Si, Ge and their compounds, each taken as one site's barrier, it's 27 kJ/mol (30%) off, and orders only 16 of 21 clear pairs rightly, so it doesn't predict selectivities. Its 22 activation energies are 30 kJ/mol (51%) too low on average. No molecule tested an oxidation, fluoride's attack on Si, or any bond of Si or Ge but Si–O, and nothing tested HfO₂, ZrO₂, a low-k film or any III–V compound but AlN. For Si–Si and Si–H bonds, ωB97M-V's barriers are 4 kJ/mol (5%) off on average against five etch rates of silicon, in baths with no oxidant. In our oxidations by peroxides, ωB97M-V is on average 14 kJ/mol (about 12% of the barrier) above CCSD(T) at 100 highest saddles whose O–O is over 1.7 Å, by up to 49, but on average level with it at 292 shorter ones. So a barrier with a long O–O is probably too high, and its choice between two mechanisms with unlike O–O lengths is unreliable. The products' complex is the lowest oxidised form that was found, which may lie further steps beyond the last saddle. In our own tests, three new searches in place of the one, with an earlier and less thorough way of following them up, moved 102 barriers by 4 kJ/mol (6%) on average, 13 of them by over 10, and by at most 26. Converging and vibrating the structures again in a triple-zeta basis on every atom moved 21 smaller cases' barriers by 1.2 kJ/mol (1.4%) on average, and by at most 4. The forces leave out the grid's response. Adding it, on a finer grid, moved 34 structures' free energies by 0.3 kJ/mol on average (0.4% of a typical barrier), and by at most 3.", "separate_reactants": {"about": "The zero of every level is the cluster alone at 1 mol/L, and the etchant together with its waters at 1 mol/L, each in the continuum.", "cluster": {"centre": "Si2", "centre's_charge": 1.58, "centre's_neighbours": [{"atoms": "Si2–Si5", "group": "SiH₂(Si), which leaves", "length_ang": 2.338, "bond_order": 0.89, "charge": 0.1}, {"atoms": "Si2–O1", "group": "OH", "length_ang": 1.652, "bond_order": 0.74, "charge": -0.91, "hydrogen_bonds_accepted": 0, "angle_from_the_leaving_atom": 114}, {"atoms": "Si2–O3", "group": "OH", "length_ang": 1.648, "bond_order": 0.73, "charge": -0.92, "hydrogen_bonds_accepted": 0, "angle_from_the_leaving_atom": 113}, {"atoms": "Si2–O4", "group": "OH", "length_ang": 1.645, "bond_order": 0.76, "charge": -0.91, "hydrogen_bonds_accepted": 0, "angle_from_the_leaving_atom": 106}], "highest_filled_eV": -9.724, "lowest_empty_eV": 0.733}, "etchant_with_its_waters": {"molecules": "H₂O₂ + 3 H₂O", "highest_filled_eV": -10.452}}, "mechanism": "oxidation in several steps", "lowest_path_found": [{"point": "the reactants' complex", "molecules": "Si₃H₈O₃ + H₂O₂ + 3 H₂O", "free_energy_at_25_C_kJ_per_mol": {"ωB97M-V": 20.7, "PBE0-D3(BJ)": 15.0, "r²SCAN-D4": 12.6, "LC-ωPBE-D3(BJ)": 22.9, "ωB97M-V in C-PCM": 18.8}, "energy_without_thermal_terms_by_ωB97M-V_kJ_per_mol": -42.1, "centre": "Si2", "centre's_charge": 1.54, "centre's_neighbours": [{"atoms": "Si2–Si5", "group": "SiH₂(Si), which leaves", "length_ang": 2.339, "bond_order": 0.9, "charge": 0.12}, {"atoms": "Si2–O1", "group": "OH", "length_ang": 1.631, "bond_order": 0.81, "charge": -0.93, "hydrogen_bonds_accepted": 0, "angle_from_the_leaving_atom": 107}, {"atoms": "Si2–O3", "group": "OH", "length_ang": 1.669, "bond_order": 0.69, "charge": -0.88, "hydrogen_bonds_accepted": 1, "angle_from_the_leaving_atom": 111}, {"atoms": "Si2–O4", "group": "OH", "length_ang": 1.648, "bond_order": 0.74, "charge": -0.91, "hydrogen_bonds_accepted": 1, "angle_from_the_leaving_atom": 115}]}, {"point": "saddle 1", "what": "Between the two ends of its descents, Si2–O8 forms and H21 moves from O8 to O9.", "unstable_mode_per_cm": "543i", "that_mode_mostly_changes": ["O8–H21", "O9–H21"], "free_energy_at_25_C_kJ_per_mol": {"ωB97M-V": 70.2, "PBE0-D3(BJ)": 65.7, "r²SCAN-D4": 54.7, "LC-ωPBE-D3(BJ)": 71.0, "ωB97M-V in C-PCM": 74.7}, "energy_without_thermal_terms_by_ωB97M-V_kJ_per_mol": 11.1, "centre": "Si2", "centre's_charge": 1.53, "centre's_neighbours": [{"atoms": "Si2–Si5", "group": "SiH₂(Si), which leaves", "length_ang": 2.361, "bond_order": 0.85, "charge": 0.09}, {"atoms": "Si2–O1", "group": "OH", "length_ang": 1.728, "bond_order": 0.61, "charge": -0.95, "hydrogen_bonds_accepted": 0, "angle_from_the_leaving_atom": 95}, {"atoms": "Si2–O3", "group": "OH", "length_ang": 1.692, "bond_order": 0.67, "charge": -0.88, "hydrogen_bonds_accepted": 1, "angle_from_the_leaving_atom": 118}, {"atoms": "Si2–O4", "group": "OH", "length_ang": 1.678, "bond_order": 0.7, "charge": -0.9, "hydrogen_bonds_accepted": 0, "angle_from_the_leaving_atom": 123}, {"atoms": "Si2–O8", "group": "O(O)", "length_ang": 1.971, "bond_order": 0.36, "charge": -0.45, "hydrogen_bonds_accepted": 1, "angle_from_the_leaving_atom": 84}], "other_changing_bonds": [{"atoms": "O8–H21", "length_ang": 1.214, "bond_order": 0.41}, {"atoms": "O9–H21", "length_ang": 1.203, "bond_order": 0.43}]}, {"point": "intermediate 1", "what": "an adduct", "molecules": "Si₃H₉O₅⁻ + H₃O⁺ + 2 H₂O", "free_energy_at_25_C_kJ_per_mol": {"ωB97M-V": 70.2, "PBE0-D3(BJ)": 64.4, "r²SCAN-D4": 49.8, "LC-ωPBE-D3(BJ)": 75.0, "ωB97M-V in C-PCM": 70.9}, "energy_without_thermal_terms_by_ωB97M-V_kJ_per_mol": 3.8, "centre": "Si2", "centre's_charge": 1.53, "centre's_neighbours": [{"atoms": "Si2–Si5", "group": "SiH₂(Si), which leaves", "length_ang": 2.371, "bond_order": 0.83, "charge": 0.1}, {"atoms": "Si2–O1", "group": "OH", "length_ang": 1.692, "bond_order": 0.67, "charge": -0.88, "hydrogen_bonds_accepted": 1, "angle_from_the_leaving_atom": 123}, {"atoms": "Si2–O3", "group": "OH", "length_ang": 1.791, "bond_order": 0.51, "charge": -0.85, "hydrogen_bonds_accepted": 1, "angle_from_the_leaving_atom": 91}, {"atoms": "Si2–O4", "group": "OH", "length_ang": 1.698, "bond_order": 0.67, "charge": -0.87, "hydrogen_bonds_accepted": 1, "angle_from_the_leaving_atom": 123}, {"atoms": "Si2–O7", "group": "O(O)", "length_ang": 1.8, "bond_order": 0.54, "charge": -0.58, "hydrogen_bonds_accepted": 0, "angle_from_the_leaving_atom": 82}]}, {"point": "saddle 2", "what": "Between the two ends of its descents, Si5–O7 forms, Si2–Si5 breaks, O7–O8 breaks and H14 moves from O4 to O8.", "unstable_mode_per_cm": "502i", "that_mode_mostly_changes": ["O7–O8", "Si5–O7"], "free_energy_at_25_C_kJ_per_mol": {"ωB97M-V": 107.4, "PBE0-D3(BJ)": 87.5, "r²SCAN-D4": 49.2, "LC-ωPBE-D3(BJ)": 130.5, "ωB97M-V in C-PCM": 109.2}, "energy_without_thermal_terms_by_ωB97M-V_kJ_per_mol": 43.0, "centre": "Si2", "centre's_charge": 1.64, "centre's_neighbours": [{"atoms": "Si2–Si5", "group": "SiH₂(O)(Si), which leaves", "length_ang": 2.479, "bond_order": 0.6, "charge": 0.15}, {"atoms": "Si2–O1", "group": "OH", "length_ang": 1.686, "bond_order": 0.67, "charge": -0.88, "hydrogen_bonds_accepted": 1, "angle_from_the_leaving_atom": 117}, {"atoms": "Si2–O3", "group": "OH", "length_ang": 1.733, "bond_order": 0.58, "charge": -0.86, "hydrogen_bonds_accepted": 1, "angle_from_the_leaving_atom": 91}, {"atoms": "Si2–O4", "group": "OH", "length_ang": 1.687, "bond_order": 0.67, "charge": -0.88, "hydrogen_bonds_accepted": 1, "angle_from_the_leaving_atom": 132}, {"atoms": "Si2–O7", "group": "O(O)(Si)", "length_ang": 1.71, "bond_order": 0.65, "charge": -0.6, "hydrogen_bonds_accepted": 0, "angle_from_the_leaving_atom": 67}], "other_changing_bonds": [{"atoms": "Si5–O7", "length_ang": 2.411, "bond_order": 0.22}, {"atoms": "O7–O8", "length_ang": 1.688, "bond_order": 0.73}]}, {"point": "the products' complex", "molecules": "Si₃H₈O₄ + 4 H₂O", "free_energy_at_25_C_kJ_per_mol": {"ωB97M-V": -524.2, "PBE0-D3(BJ)": -505.3, "r²SCAN-D4": -520.2, "LC-ωPBE-D3(BJ)": -513.9, "ωB97M-V in C-PCM": -528.2}, "energy_without_thermal_terms_by_ωB97M-V_kJ_per_mol": -590.3, "centre": "Si2", "centre's_charge": 1.94, "centre's_neighbours": [{"atoms": "Si2–Si5", "group": "SiH₂(O)(Si), which leaves", "length_ang": 3.139, "bond_order": 0, "charge": 0.87}, {"atoms": "Si2–O1", "group": "OH", "length_ang": 1.637, "bond_order": 0.74, "charge": -0.91, "hydrogen_bonds_accepted": 1}, {"atoms": "Si2–O3", "group": "O(Si)", "length_ang": 1.627, "bond_order": 0.72, "charge": -1.01, "hydrogen_bonds_accepted": 0}, {"atoms": "Si2–O4", "group": "OH", "length_ang": 1.638, "bond_order": 0.75, "charge": -0.91, "hydrogen_bonds_accepted": 0}, {"atoms": "Si2–O8", "group": "OH", "length_ang": 1.625, "bond_order": 0.78, "charge": -0.93, "hydrogen_bonds_accepted": 0}]}], "barrier": {"at_25_C_kJ_per_mol": {"ωB97M-V": 107.4, "PBE0-D3(BJ)": 87.5, "r²SCAN-D4": 54.7, "LC-ωPBE-D3(BJ)": 130.5, "ωB97M-V in C-PCM": 109.2}, "range_over_the_methods_kJ_per_mol": 75.8, "that_range_as_percent_of_ωB97M-V's_barrier": 71, "by_ωB97M-V_it_runs": "from the separate reactants to saddle 2", "its_parts_by_ωB97M-V_kJ_per_mol": {"energy_in_a_vacuum": -18.4, "the_continuum": 61.4, "zero_point_energy": 7.1, "thermal_enthalpy": -4.9, "minus_T_times_entropy": 62.2}, "the_same_rise_by_the_structures'_B3LYP-D4_kJ_per_mol": 85.9}, "rates": [{"celsius": 25, "barrier_by_ωB97M-V_kJ_per_mol": 107.4, "log10_of_the_rate_per_second_with_1_mol_per_L_of_etchant": {"ωB97M-V": -6.0, "PBE0-D3(BJ)": -2.5, "r²SCAN-D4": 3.2, "LC-ωPBE-D3(BJ)": -10.1, "ωB97M-V in C-PCM": -6.3}, "log10_of_the_dilute_rate_constant_from_the_separate_reactants_by_ωB97M-V_L_per_mol_s": -6.0}, {"celsius": 80, "barrier_by_ωB97M-V_kJ_per_mol": 119.3, "log10_of_the_rate_per_second_with_1_mol_per_L_of_etchant": {"ωB97M-V": -4.8, "PBE0-D3(BJ)": -1.8, "r²SCAN-D4": 3.1, "LC-ωPBE-D3(BJ)": -8.2, "ωB97M-V in C-PCM": -5.1}}], "net_reaction": {"about": "That bond's reaction with the neutral reagent, between separate molecules in the continuum with no explicit water, each at 1 mol/L but for water, which is pure. The path's own products may differ from these, as by taking up water. Against eight measured equilibria, ωB97M-V's net reactions are 28 kJ/mol (109%) too favourable for the four in which HF replaces a borate's OH, and 6 (47%) off on average for the rest.", "smiles": "OO + O[Si](O)(O)[SiH2][SiH3] >> O + O[Si](O)(O)O[SiH2][SiH3]", "free_energy_at_25_C_kJ_per_mol": {"ωB97M-V": -533.9, "PBE0-D3(BJ)": -508.2, "r²SCAN-D4": -523.3, "LC-ωPBE-D3(BJ)": -523.1, "CCSD(T)": -544.0, "ωB97M-V in C-PCM": -536.1}, "energy_without_thermal_terms_by_ωB97M-V_kJ_per_mol": -552.6}, "other_saddles_or_held_points": {"about": "These are the structures' own B3LYP-D4 energies, with no thermal terms, above the reactants' complex. None is on the paths above.", "list": [{"between": ["the reactants' complex", "an adduct"], "is_a_saddle": true, "energy_kJ_per_mol": 78.6, "changing_bonds_ang": ["O–H 1.57", "Si–O 1.88", "O–H 1.55", "O–H 1.02", "O–H 1.22", "O–H 1.03", "O–H 1.20"]}, {"between": ["the products' complex", "an adduct"], "is_a_saddle": true, "energy_kJ_per_mol": 94.1, "changing_bonds_ang": ["Si–Si 2.48", "Si–O 2.27", "O–O 1.72", "O–H 2.66"]}]}, "starts_in_the_search": 7662, "series": ["Si(OH)₃ bound to a larger piece of Si or SiGe, in which what changes is the group that leaves", "Si(OH)₃–SiH₂SiH₃ with each etchant"], "structures_ang": {"the separate cluster": ["O 2.180 -1.442 1.028", "Si 0.736 -1.077 0.314", "O 0.755 -1.881 -1.124", "O -0.550 -1.657 1.159", "Si 0.355 1.218 0.075", "Si -1.816 1.580 -0.737", "H 2.415 -1.001 1.859", "H 1.518 -1.772 -1.714", "H -0.587 -2.600 1.388", "H 0.531 1.905 1.384", "H 1.355 1.771 -0.880", "H -2.069 3.025 -0.982", "H -2.816 1.085 0.245", "H -2.006 0.845 -2.016"], "the reactants' complex": ["O -1.378 -1.024 0.869", "Si -0.650 -0.252 -0.369", "O 0.946 -0.707 -0.544", "O -0.548 1.354 -0.017", "Si -1.862 -0.745 -2.308", "Si -1.890 -3.066 -2.655", "O 2.992 0.203 1.055", "O 2.865 1.638 1.092", "O 1.503 2.665 -1.107", "O -0.316 -0.646 3.313", "O 0.557 1.836 2.478", "H -1.019 -0.920 1.795", "H 1.145 -1.617 -0.816", "H 0.144 1.881 -0.512", "H -1.224 -0.068 -3.470", "H -3.256 -0.237 -2.179", "H -0.497 -3.585 -2.701", "H -2.603 -3.737 -1.536", "H -2.568 -3.424 -3.929", "H 2.268 -0.081 0.440", "H 2.101 1.778 1.717", "H 1.797 2.300 -1.956", "H 2.131 2.306 -0.438", "H -0.981 -0.591 4.016", "H 0.008 0.277 3.190", "H 0.024 1.800 1.649", "H 0.310 2.662 2.922"], "saddle 1": ["O -2.532 -1.690 -0.985", "Si -1.179 -1.462 0.065", "O 0.031 -1.848 -1.054", "O -1.643 -2.696 1.102", "Si -1.605 0.822 0.486", "Si -1.007 2.047 -1.427", "O 0.940 -2.469 1.769", "O 0.264 -1.234 1.388", "O 2.173 0.183 0.956", "O 2.306 -0.446 -1.601", "O 1.707 2.792 1.318", "H -2.574 -1.125 -1.770", "H -0.326 -2.172 -1.895", "H -2.389 -3.226 0.786", "H -3.066 1.012 0.710", "H -0.904 1.419 1.657", "H 0.456 1.955 -1.676", "H -1.364 3.488 -1.315", "H -1.705 1.495 -2.620", "H 0.161 -3.060 1.849", "H 1.202 -0.491 1.178", "H 2.337 0.059 -0.027", "H 1.983 1.152 1.106", "H 1.468 -0.960 -1.481", "H 2.063 0.299 -2.172", "H 0.849 2.943 1.745", "H 2.355 3.211 1.907"], "intermediate 1": ["O -1.154 0.272 -0.465", "Si 0.296 -0.599 -0.392", "O 0.925 0.649 0.728", "O 0.322 -1.783 0.825", "Si 2.100 -0.213 -1.881", "Si 1.515 1.667 -3.158", "O -0.212 -1.746 -1.682", "O -1.578 -2.284 -1.500", "O -2.425 1.784 1.390", "O -0.353 1.167 2.798", "O -0.592 -1.344 3.346", "H -1.821 -0.201 -0.988", "H 1.859 0.538 0.958", "H 0.097 -2.670 0.506", "H 2.449 -1.318 -2.816", "H 3.350 0.133 -1.140", "H 2.582 2.087 -4.109", "H 0.288 1.392 -3.955", "H 1.224 2.826 -2.270", "H 0.241 0.989 1.926", "H -1.885 -2.322 -2.422", "H -3.257 1.348 1.632", "H -2.041 1.236 0.655", "H -0.492 0.225 3.162", "H -1.245 1.458 2.401", "H 0.039 -1.693 3.995", "H -0.230 -1.598 2.457"], "saddle 2": ["O -1.624 0.822 -0.828", "Si -0.137 0.048 -0.651", "O 0.468 1.046 0.630", "O -0.274 -1.270 0.393", "Si 1.700 0.777 -2.146", "Si 3.599 -0.451 -1.528", "O -0.058 -0.873 -2.090", "O -1.124 -2.181 -2.142", "O -3.062 1.687 1.317", "O -0.986 1.206 2.739", "O -0.993 -1.332 2.988", "H -2.137 0.542 -1.600", "H 0.753 1.933 0.366", "H -0.573 -2.049 -0.111", "H 1.972 2.210 -1.794", "H 1.561 0.752 -3.626", "H 4.849 0.021 -2.187", "H 3.808 -0.365 -0.056", "H 3.422 -1.888 -1.874", "H -0.336 1.206 1.942", "H -0.510 -2.808 -2.559", "H -3.807 1.087 1.477", "H -2.638 1.367 0.478", "H -1.023 0.208 2.994", "H -1.888 1.418 2.292", "H -0.274 -1.692 3.532", "H -0.689 -1.420 2.044"], "the products' complex": ["O -1.664 -0.777 1.061", "Si -1.071 -1.483 -0.293", "O 0.390 -2.070 0.120", "O -2.004 -2.716 -0.833", "Si 2.028 -1.894 -0.013", "Si 2.592 -0.454 -1.784", "O -0.975 2.148 -0.839", "O -1.001 -0.444 -1.540", "O 0.213 0.391 2.726", "O 0.998 2.341 0.981", "O -3.129 1.414 0.708", "H -2.307 -0.019 0.956", "H -0.219 2.281 -0.202", "H -2.036 -3.536 -0.318", "H 2.612 -3.242 -0.233", "H 2.555 -1.367 1.273", "H 4.074 -0.405 -1.910", "H 2.098 0.924 -1.533", "H 2.025 -0.942 -3.068", "H -0.904 2.851 -1.502", "H -0.953 0.530 -1.349", "H 0.911 -0.253 2.923", "H -0.446 -0.102 2.184", "H 0.778 1.621 1.627", "H 1.838 2.070 0.580", "H -3.933 1.304 0.177", "H -2.470 1.828 0.101"]}, "run_times": ["search by a learned potential (OrbMol-v2) plus a model of solvation (27 atoms): 901 s on 32 vCPUs (AMD EPYC).", "convergence of saddles, with the descents to their ends, by B3LYP-D4 in C-PCM water, in PySCF, 5 runs (27 atoms): 720 to 1,167 s each on 8 vCPUs (AMD EPYC, Intel Xeon).", "relaxation of the lowest candidates by B3LYP-D4 in C-PCM water, in PySCF, 4 runs (27 atoms): 42 to 561 s each on 8 vCPUs (AMD EPYC).", "vibrations by B3LYP-D4 in C-PCM water, in PySCF, 7 runs (14 to 27 atoms): 141 to 1,242 s each on 16 vCPUs (AMD EPYC, Intel Xeon).", "def2-TZVPD single points in PySCF, in four functionals in SMD water, and in ωB97M-V also in C-PCM and a vacuum, 14 runs (3 to 27 atoms): 18 to 1,571 s each on 4 vCPUs (AMD EPYC, Intel Xeon).", "search by a learned potential (OrbMol-v2) plus a model of solvation, 3 runs (13 to 15 atoms): 108 to 148 s each on 16 vCPUs (AMD EPYC).", "relaxation of the lowest candidates by B3LYP-D4 in C-PCM water, in PySCF, 5 runs (3 to 15 atoms): 17 to 359 s each on 4 vCPUs (AMD EPYC).", "vibrations by B3LYP-D4 in C-PCM water, in PySCF, 3 runs (3 to 13 atoms): 7 to 184 s each on 4 vCPUs (AMD EPYC, Intel Xeon).", "search by a learned potential (OrbMol-v2) plus a model of solvation, 2 runs (3 to 4 atoms): 10 to 60 s each on 4 vCPUs (AMD EPYC)."]}